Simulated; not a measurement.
{"formula": "C30H30N4O8", "space_group": "P-1", "property": "spin–orbit splittings at the band edges", "method": {"name": "r²SCAN with spin–orbit coupling", "program": "dft", "known_error": "In our tests on 11 semiconductors with no atom heavier than tellurium, r²SCAN's split-off energies were typically 5% under the measured ones (in Carrier and Wei, arXiv:cond-mat/0403409), while its gaps are usually too narrow, and its spin splittings have had only one test against measurement (Sakano et al., arXiv:1205.3005)."}, "notes": ["The bands, and so the gap, were made self-consistent with spin–orbit coupling, with no atom moved.", "The crystal has an inversion, which with time reversal keeps every level twofold, so no band's spins are split.", "Coordinates of k are in the reciprocal axes of the conventional cell."], "caution": "The crystal's structure or ground state is in some doubt; see the notes after the results.", "structure": {"cell": {"a": 7.29, "b": 9.558, "c": 9.861, "alpha": 87.89, "beta": 88.5, "gamma": 66.7}, "sites": [["C", "2i", 0.0347, 0.1219, 0.441], ["C", "2i", 0.0593, 0.8635, 0.4329], ["C", "2i", 0.0957, 0.9849, 0.3732], ["C", "2i", 0.2014, 0.3117, 0.1147], ["C", "2i", 0.2021, 0.5695, 0.0533], ["C", "2i", 0.2156, 0.8139, 0.9716], ["C", "2i", 0.2456, 0.4154, 0.0181], ["C", "2i", 0.2516, 0.6611, 0.9508], ["C", "2i", 0.2714, 0.8948, 0.8729], ["C", "2i", 0.27, 0.4249, 0.5685], ["C", "2i", 0.3275, 0.3637, 0.8928], ["C", "2i", 0.3399, 0.6, 0.8261], ["C", "2i", 0.3648, 0.8221, 0.7534], ["C", "2i", 0.4374, 0.9032, 0.6469], ["C", "2i", 0.4445, 0.388, 0.6637], ["H", "2i", 0.0614, 0.2167, 0.3945], ["H", "2i", 0.1044, 0.7587, 0.3779], ["H", "2i", 0.1084, 0.4846, 0.226], ["H", "2i", 0.1482, 0.8638, 0.0668], ["H", "2i", 0.1972, 0.0561, 0.2096], ["H", "2i", 0.1709, 0.3698, 0.604], ["H", "2i", 0.1837, 0.5476, 0.5611], ["H", "2i", 0.2468, 1.0128, 0.8873], ["H", "2i", 0.3265, 0.3844, 0.4676], ["H", "2i", 0.3585, 0.2476, 0.8659], ["H", "2i", 0.3955, 0.0224, 0.6706], ["H", "2i", 0.3755, 0.8972, 0.5487], ["H", "2i", 0.4, 0.1515, 0.3623], ["H", "2i", 0.453, 0.5619, 0.3736], ["H", "2i", 0.4722, 0.7343, 0.321], ["O", "2i", 0.1186, 0.3729, 0.2306], ["O", "2i", 0.1256, 0.6222, 0.1665], ["O", "2i", 0.195, 0.9617, 0.2522], ["O", "2i", 0.2363, 0.1783, 0.0912], ["N", "2i", 0.3739, 0.4495, 0.7994], ["N", "2i", 0.3966, 0.6773, 0.7308]], "relaxed_in": "r²SCAN+rVV10", "starting_structure": "a measured one from the Crystallography Open Database"}, "values": {"r²SCAN_gap_without_the_coupling_eV": 1.71, "r²SCAN_gap_with_the_coupling_eV": 1.71, "valence_top_at": "zone-boundary point k = (0, 0.5, 0)", "conduction_bottom_at": "zone-boundary point k = (0, 0.5, 0)", "valence_spin_splitting_meV": 0, "valence_spin_splitting_coefficient_α_eV_Å": 0, "conduction_spin_splitting_meV": 0, "conduction_spin_splitting_coefficient_α_eV_Å": 0}, "ground_state": {"method": "r²SCAN+rVV10", "program": "dft", "energy_above_hull_meV_per_atom": 166, "magnetic_order": "none"}, "notes_on_the_results": {"notes": ["Without the coupling, neither edge is a threefold level that lies clear of the other bands, so no split-off energy is given.", "The remaining notes are on the crystal's structure and ground state.", "Its volume ends 8% smaller than in the measured structure from which it began. The calculation leaves out thermal and zero-point expansion.", "In our tests on crystals of molecules, so narrow a gap in r²SCAN+rVV10 was typically 25 to 40% narrower than HSE06's, which may itself be too narrow."]}, "run_times": {"this_property": ["r²SCAN single point, 2 runs (72 atoms): 12 s (18 k-points) and 41 s (72 k-points) on 16 vCPUs (Intel Xeon).", "r²SCAN single point with band energies, 2 runs (72 atoms, 18 k-points): 28 s (bands at 24 k-points) and 49 s (bands at 94 k-points) on 16 vCPUs (Intel Xeon).", "r²SCAN+SOC single point with band energies (72 atoms, 18 k-points, with a search for the band edges over many further k-points): 69 s on 16 vCPUs (Intel Xeon).", "Together these used 53 vCPU-minutes."]}}